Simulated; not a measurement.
{"property": "core-level binding energies and their shifts (XPS)", "surface": "bare GaN(10-10)", "species": "EtSH (ethanethiol), adsorbed whole. Its S is bonded to 1 Ga of the surface.", "structure_from": "r²SCAN+rVV10 in our DFT code relaxed it, after a search with a learned potential. It's the lowest structure found in which the adsorbate stays whole, but the search also met a lower product of a reaction. In that functional it lies at -1.31 eV from the clean slab and the free adsorbate.", "series": ["Core levels after adsorption of ethyl compounds, EtX, on bare GaN(10-10), changing the head group X", "Core levels after adsorption of EtSH on the bare nonpolar faces of hexagonal semiconductors, changing the compound", "Core levels after adsorption of EtSH on GaN(10-10), changing how the surface is ended"], "slab": "The slab was cut from the bulk crystal, with 4 bilayers and a bare, relaxed back. The lowest 2 are held. Here its cell has 48 Ga, 48 N, 2 C, S and 6 H in all, on 0.99 nm², which makes 1.01 of the added species per nm².", "definition": "A binding energy is the energy that takes one electron out of that atom's core shell, with the other electrons relaxed and the nuclei held, as in the main line of an X-ray photoelectron spectrum (XPS). It counts from the clean face's vacuum level, with the substrate's own lines held where they are on the clean face, as spectra are aligned in practice. A measured spectrum counts from the sample's Fermi level, and so lies several eV lower, so it's the distances between the lines here, the substrate's included, that compare with one. A shift is this line less the other, so that a positive one is a higher binding energy. Its initial-state part is the change in the depth of the shell's Kohn–Sham level without a hole, and its final-state part is the rest, which is negative where the hole is better screened. Satellites, multiplets and vibrations are left out.", "method": "Plane-wave PAW DFT in VASP 6.6.1, in r²SCAN, HSE06 and PBEsol, all on that one structure, with a cutoff of 450 eV, real-space projectors, Gaussian smearing of 0.05 eV, the Γ point, and the Coulomb kernel cut off across the vacuum. The PAW files are Ga_d, N_GW, C, S_GW and H. Each energy is the difference of two self-consistent total energies, with and without the hole (ΔSCF). The hole is spherical and has no spin, and the rest of the core is frozen. The runs have no spin. The electron leaves the slab. Our own classical correction turns the thin slab, with a hole in every cell, into a thick solid with one hole. It treats the hole as a charge in a layered dielectric (after Komsa and Pasquarello, Phys. Rev. Lett. 110, 095505, 2013), whose permittivity is the slab's own answer to a field in r²SCAN. With a hole the bands' fillings are held, with few or no empty bands, so VASP's warnings of too few bands and of their order are expected. The energy is minimised until a step gains under 3 meV, or for at most 16 steps (twice, if those still gain over 30), in PBEsol from the ground state's orbitals, and then in each other functional from the last one's. That aims at the state which grows out of the ground state, though where the hole pulls an empty level down, electrons can drift into it. Charges are Bader's, from critic2, and count the hole's own. They're only a rough guide to a shift, since a hole makes its atom's basin swell, and the border between two atoms of one element moves easily. So a species' gain of Bader electrons overstates what the hole draws from the slab, most of all where its atom is bonded to the surface. A bond here is a distance within about 0.4 Å of the sum of two covalent radii.", "scale": "The calculation gives only differences, so each functional is made to match one measured line of each element, which no shift depends on: S 2p3/2 at 170.2 eV in H2S gas (as given by Jolly, 1980); C 1s at 290.84 eV in CH4 gas (as given by Wang and Chong, 2025); Ga 2p3/2 at 1116.4 eV from the Fermi level in gallium (as given by the X-Ray Data Booklet), with HSE06 made to match r²SCAN on GaMe3 gas instead; N 1s at 405.52 eV in NH3 gas (as given by Jana and Herbert, 2023). ", "known_errors": "Our lab check was on OH, water and small molecules on oxides, half of them on TiO₂. r²SCAN missed 14 measured shifts between two lines of one element in one sample by 0.30 eV on average, or 11% of their mean size (HSE06 by 0.31 eV and PBEsol by 0.29 eV), and by 1.1 at most, and had the right sign in 14 of the 14 of 0.2 eV or more. It missed 4 distances between lines of unlike elements by 0.34 eV on average, or 0.16% (HSE06 by 0.26 eV and PBEsol by 0.53 eV), and by 0.5 at most. That met our own marks. It had no case like this one, with such a species on this sort of substrate, so these values' errors may be larger. The scale of Ga is set in a metallic crystal, and carries over to other materials less well. On such scales r²SCAN's binding energies of gases were off from measurements by -0.1 to +0.1 eV for Sn, -1.2 to -0.3 eV for Ti, -1.1 to -0.3 eV for Cr, +0.3 to +0.4 eV for Fe and +0.2 to +0.9 eV for Co (at most 0.3%), and no other element was tested. A distance between such a line and another element's has that error too, and shifts between like compounds should be surer. On the molecules by which we chose the PAW files, r²SCAN's shifts differed on average from those of all-electron PySCF, whose whole core relaxes, by 0.29 eV for S (6%; 6 molecules; 0.05 eV in the final-state part alone), 0.05 eV for C (1%; 10 molecules; 0.03 eV in the final-state part alone), 0.04 eV for Ga (2%; 4 molecules; 0.29 eV in the final-state part alone) and 0.04 eV for N (1%; 8 molecules; 0.02 eV in the final-state part alone). In tests on a few insulators and semiconductors, a line moved by 0.03 eV on average and 0.16 at most with the holes twice as far apart, at the same coverage (21 holes, in PBEsol); by 0.03 eV on average and 0.10 at most with a thicker slab (9 holes, in PBEsol); by 0.01 eV on average and 0.08 at most with a finer k-mesh (15 holes, in PBEsol); by 0.03 eV on average and 0.13 at most with a cutoff of 600 eV and exact projectors (9 holes, in r²SCAN). Between our thin slabs of one compound, the distance of the substrate's own lines from each other varies by up to about 0.4 eV (0.7 in SrTiO₃). No shift of a surface species from a free molecule was checked against measurements, and such a one also has the error of the face's vacuum level. The lines are for this coverage, and include the field of the species in the other cells. In three PBEsol tests outside metals, a quarter of the coverage moved a line by 0.14 to 0.37 eV, or 14 to 27% of the species' change to the vacuum level. A line also depends on its structure: bonds 0.02 Å shorter moved one molecule's Hf 4f by 0.22 eV.", "substrate": {"about": "Its own lines are of a hole on one atom near the clean slab's middle, which is only 5 Å under its outermost atoms, moved by their initial-state shifts to the mean of that element's atoms there.", "binding_energy_eV": {"Ga 2p3/2": {"r²SCAN": 1121.56, "HSE06": 1121.52, "PBEsol": 1121.49}, "N 1s": {"r²SCAN": 401.79, "HSE06": 401.79, "PBEsol": 402.08}}, "electronic_permittivity_in_the_slab's_middle_in_r²SCAN": 6.0, "change_of_the_vacuum_level_from_the_clean_face's_in_r²SCAN_eV": -0.96}, "lines": [{"line": "S 2p3/2", "atom": "S1", "which_is": "S in EtSH, bonded to H and C, and to Ga of the surface", "atoms_like_it_with_itself": 1, "bond_lengths_ang": {"H": [1.35], "C": [1.84], "surface Ga": [2.46]}, "height_over_the_clean_face's_outermost_heavy_atom_ang": 2.2, "binding_energy_eV": {"r²SCAN": 169.43, "HSE06": 169.46, "PBEsol": 169.37}, "shifts": [{"from": "free EtSH's S bonded to H and C", "eV": {"r²SCAN": 0.26, "HSE06": 0.27, "PBEsol": 0.15}, "initial-state_part_in_r²SCAN_eV": 2.19, "final-state_part_in_r²SCAN_eV": -1.93}], "in_r²SCAN": {"bader_charge_without_and_with_the_hole_e": [-0.04, -0.09], "species'_gain_of_bader_electrons_with_the_hole": 0.27, "correction_for_the_hole's_images_already_included_eV": 3.54}}, {"line": "C 1s", "atom": "C2", "which_is": "C in EtSH, bonded to 2 H, C and S", "atoms_like_it_with_itself": 1, "bond_lengths_ang": {"H": [1.09, 1.09], "C": [1.52], "S": [1.84]}, "height_over_the_clean_face's_outermost_heavy_atom_ang": 3.0, "binding_energy_eV": {"r²SCAN": 291.1, "HSE06": 291.17, "PBEsol": 291.04}, "shifts": [{"from": "free EtSH's C bonded to 2 H, C and S", "eV": {"r²SCAN": -0.44, "HSE06": -0.39, "PBEsol": -0.54}, "initial-state_part_in_r²SCAN_eV": 1.16, "final-state_part_in_r²SCAN_eV": -1.6}], "in_r²SCAN": {"bader_charge_without_and_with_the_hole_e": [-0.02, -1.06], "species'_gain_of_bader_electrons_with_the_hole": 0.24, "correction_for_the_hole's_images_already_included_eV": 3.7}}, {"line": "C 1s", "atom": "C3", "which_is": "C in EtSH, bonded to 3 H and C", "atoms_like_it_with_itself": 1, "bond_lengths_ang": {"H": [1.09, 1.09, 1.09], "C": [1.52]}, "height_over_the_clean_face's_outermost_heavy_atom_ang": 3.4, "binding_energy_eV": {"r²SCAN": 290.53, "HSE06": 290.53, "PBEsol": 290.47}, "shifts": [{"from": "free EtSH's C bonded to 3 H and C", "eV": {"r²SCAN": -0.37, "HSE06": -0.37, "PBEsol": -0.45}, "initial-state_part_in_r²SCAN_eV": 0.87, "final-state_part_in_r²SCAN_eV": -1.24}], "in_r²SCAN": {"bader_charge_without_and_with_the_hole_e": [0.05, -1.11], "species'_gain_of_bader_electrons_with_the_hole": 0.14, "correction_for_the_hole's_images_already_included_eV": 3.88}}, {"line": "Ga 2p3/2", "atom": "Ga4", "which_is": "surface Ga bonded to 3 N, and to S of the species", "atoms_like_it_with_itself": 1, "bond_lengths_ang": {"N": [1.85, 1.93, 1.94], "species S": [2.46]}, "height_over_the_clean_face's_outermost_heavy_atom_ang": -0.1, "binding_energy_eV": {"r²SCAN": 1121.94, "HSE06": 1121.94, "PBEsol": 1121.84}, "shifts": [{"from": "the substrate's own line", "eV": {"r²SCAN": 0.38, "HSE06": 0.42, "PBEsol": 0.35}, "initial-state_part_in_r²SCAN_eV": 0.37, "final-state_part_in_r²SCAN_eV": 0.01}], "in_r²SCAN": {"bader_charge_without_and_with_the_hole_e": [1.53, 1.82], "correction_for_the_hole's_images_already_included_eV": 3.19}}], "agreement_of_the_functionals": {"shifts_whose_sign_they_agree_on": 4, "shifts_whose_sign_they_disagree_on": 0, "their_mean_span": "0.11 eV, or 30% of the shifts' mean size"}, "clean_face's_top_atoms'_binding_energies_in_r²SCAN_eV": ["Ga bonded to 3 N, 0.3 Å deep: 1122.21", "Ga bonded to 4 N, 0.8 Å deep: 1121.22"], "structure": {"about": "In Å, with z along the outward normal. The atoms with lines are numbered, and the rest of the species and the slab's nearest atoms follow.", "cell_ang": [[10.845, 0.0, 0.0], [-4.937, 9.095, 0.0], [0.0, 0.0, 24.0]], "atoms": ["S1 0.00 0.00 0.00", "C2 0.09 1.64 0.83", "C3 -1.32 2.02 1.26", "Ga4 -0.52 0.80 -2.26", "H -1.29 2.99 1.75", "H -1.97 2.11 0.38", "H -1.74 1.29 1.95", "H 0.49 2.37 0.12", "H 0.76 1.53 1.68", "H 1.31 -0.23 -0.24", "N -1.40 2.42 -2.16", "N -1.55 -0.62 -3.07", "N 1.23 0.89 -3.08", "N 1.07 -2.11 -2.17", "N 1.39 3.93 -2.17", "Ga 2.16 -0.81 -3.01", "Ga -0.31 3.71 -2.98", "Ga -3.07 2.21 -2.98", "Ga -1.87 -0.03 -4.94", "Ga 0.90 1.48 -4.95", "Ga 2.24 2.36 -2.47", "Ga -3.33 -0.66 -2.45", "Ga -0.63 -2.32 -2.98", "N 3.85 -0.60 -2.16", "N -4.19 0.91 -2.17"]}, "run_times": ["the ground state of a slab in VASP, in PBEsol and then r²SCAN and then HSE06, with its answer to a field (105 atoms): 1,320 s on 16 vCPUs (AMD EPYC).", "a core hole of a slab in VASP, in PBEsol and then r²SCAN and then HSE06, 4 runs (105 atoms): 1,137 to 1,347 s each on 16 vCPUs (AMD EPYC, Intel Xeon)."]}